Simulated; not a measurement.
{"formula": "Cs4Sc3NpSe8", "space_group": "R-3m", "property": "relaxed structure and formation energy", "method": {"name": "r²SCAN+rVV10", "program": "dft", "known_error": "On compounds of Pa to Cm in our tests, with or without rVV10, it missed over 50 measured formation enthalpies by 0.07 to 0.08 eV per atom and 147 volumes by 2.2% on average."}, "notes": ["A learned potential took the relaxation's first steps, and DFT finished it. No distortion of lower symmetry was looked for, except any that an order of spins or orbitals brings, so the crystal may be unstable against one.", "The values with spin–orbit coupling rest on a further run, with no atom moved and the spins started along c. All the others leave it out. With Pa to Cm we haven't tested the coupling's effect on the formation energy against measurement, and it can differ much between functionals and between programs.", "The hull is built from a list of measured and predicted phases of these elements, in the same method. Most of those were relaxed by a learned potential and then loosely by DFT, which in a few left the potential's cell as it was.", "In our tests the cohesive energies of 22 transition metals missed by 0.4 eV per atom on average, and a compound carries its elements' errors in proportion.", "In our tests the cohesive energies of Th to Cm missed by up to 1 eV per atom.", "A label such as Cs1 counts that element's sites, in the structure's order.", "The formation energy is relative to bcc Cs, hcp Sc (ferromagnetic in r²SCAN+rVV10, unlike the real metal; the moments lower that metal by about 40 meV per Sc atom), α-Np and trigonal Se.", "Our list of phases has no other structure of this formula, so none was compared.", "A partly filled 5f shell has several states in r²SCAN, and a calculation can end in one that is up to 0.1 eV per atom above the lowest, with another gap and another ranking of the magnetic orders.", "The moments on neptunium are the spins alone, without the orbital moment, which opposes the spin and is usually as large or larger. The real moments on neptunium, and their order, may be quite different, or they may vanish.", "Neptunium has no stable isotope, so this crystal is radioactive.", "Its two gaps alone don't show whether spin–orbit coupling has inverted the bands.", "With spin–orbit coupling a gap in r²SCAN+rVV10 is usually too narrow, unless the bands are inverted, so it needn't be nearer the real one than the gap without.", "r²SCAN+rVV10 can choose the wrong magnetic order, or give one to a crystal that really has none."], "caution": "Some of these results are doubtful; see the notes after them.", "values": {"formation_energy_eV_per_atom": -1.833, "energy_above_hull_meV_per_atom": 18, "cohesive_energy_eV_per_atom": 4.48, "band_gap_eV": 0.47, "density_g_per_cm3": 5.3, "volume_Å3_per_atom": 30.05, "magnetic_order": "ferromagnetic", "kind_of_order_is_decided_in_this_method": false, "net_moment_μB_per_formula_unit": 4.0, "formation_energy_with_spin_orbit_eV_per_atom": -1.821, "band_gap_with_spin_orbit_eV": 0.23, "dimensions_of_bonding": 3, "is_polar": false, "nearest_neighbours_Å": {"Sc–Se": 2.76, "Np–Se": 2.9, "Cs–Se": 3.46}, "neighbours": {"Cs1": "6 Se at 3.46 Å", "Cs2": "6 Se (2 at 3.57 and 4 at 3.58 Å)", "Sc": "6 Se (4 at 2.76 and 2 at 2.78 Å) [ScSe₆ octahedron, angles 84 to 96°]", "Np": "6 Se at 2.90 Å [NpSe₆ octahedron, angles 84 to 96°]", "Se1": "3 Sc at 2.78 Å and 3 Cs at 3.57 Å", "Se2": "2 Sc at 2.76 Å, 1 Np at 2.90 Å and 3 Cs (1 at 3.46 and 2 at 3.58 Å)"}, "lowest_mixture_of_other_formulas": [{"formula": "CsScSe2", "space_group": "P6_3/mmc", "share_of_atoms": 0.75, "formation_energy_eV_per_atom": -1.867, "structure_is_from": "Alexandria"}, {"formula": "CsNpSe2", "space_group": "P6_3/mmc", "share_of_atoms": 0.25, "formation_energy_eV_per_atom": -1.803, "structure_is_from": "Alexandria"}], "energy_above_that_mixture_meV_per_atom": 18}, "structure": {"cell": {"a": 8.196, "c": 24.79}, "sites": [["Cs", "3a", 0, 0, 0], ["Cs", "9e", 0.5, 0, 0], ["Sc", "9d", 0.5, 0, 0.5], ["Np", "3b", 0, 0, 0.5], ["Se", "6c", 0, 0, 0.2256], ["Se", "18h", 0.1585, 0.8415, 0.106]], "relaxed_in": "r²SCAN+rVV10", "before_relaxation": {"source": "a calculated one from the Alexandria database", "space_group": "R-3m", "cell": {"a": 8.285, "c": 24.91}, "sites": [["Cs", "3a", 0, 0, 0], ["Cs", "9e", 0.5, 0, 0], ["Sc", "9d", 0.5, 0, 0.5], ["Np", "3b", 0, 0, 0.5], ["Se", "6c", 0, 0, 0.2254], ["Se", "18h", 0.16, 0.84, 0.1068]]}}, "notes_on_the_results": {"notes": ["Through its 6 Se, Sc shares edges with 4 Sc and 2 Np. Through its 6 Se, Np shares edges with 6 Sc. That count leaves out Cs.", "The magnetic order is undecided, since the lowest states are too close to rank with confidence.", "Whether the band gap is direct is left open, since the calculated cell is nearly 4 copies of a smaller one, whose bands it folds together. r²SCAN puts the filled 5f levels of neptunium too high and the empty ones too low, so the real gap may be much wider than r²SCAN's.", "A run with spin–orbit coupling can settle in several states, so it was started both afresh and from the saved density of a run without the coupling. The start from the density gives the values with the coupling, since it ended 32 meV per Np atom below the fresh start, which had a gap of 0.41 eV. These starts can't rule out a still lower state. Each run that read the density was on the DFT code, and its time includes a repeat of the run that saved it."]}, "run_times": {"relaxation_and_ground_state": ["The learned potential PET-OMat, first guess at the structure, which DFT may not use (16 atoms): 7 s on 4 vCPUs (AMD EPYC).", "r²SCAN+rVV10 single point (16 atoms, 25 k-points, spin-polarised): 2.0 min on 4 vCPUs (Intel Xeon).", "r²SCAN+rVV10 single point, 18 runs (spin-polarised): from 10 s (16 atoms, 50 k-points, light settings) to 16 min (32 atoms, 50 k-points) on 16 vCPUs, summing to 37 min.", "r²SCAN+rVV10 relaxation, 5 runs (spin-polarised): from 71 s (16 atoms, 108 k-points, 5 steps) to 23 min (32 atoms, 18 k-points, 7 steps) on 16 vCPUs, summing to 44 min.", "r²SCAN+rVV10 single point with band energies, 3 runs (16 atoms, spin-polarised): from 98 s (84 k-points, bands at 98 k-points) to 4.1 min (84 k-points, bands at 15 k-points) on 16 vCPUs, summing to 7.7 min.", "r²SCAN+rVV10+SOC single point with band energies, 2 runs (16 atoms, 3×3×3 k-mesh): 2.4 min (bands at 11 k-points) and 43 min (with a search for the band edges over many further k-points) on 16 vCPUs.", "r²SCAN+rVV10+SOC single point with band energies, 2 runs (16 atoms, 3×3×3 k-mesh): 45 min (bands at 11 k-points) and 90 min (with a search for the band edges over many further k-points) on 4 vCPUs (Intel Xeon).", "Together these used 45 vCPU-hours."]}}